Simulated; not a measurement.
{"formula": "Ca3Se2S", "space_group": "Immm", "property": "phonon spectrum", "method": {"name": "harmonic phonons by finite displacements in r²SCAN+rVV10", "program": "The DFT code for the forces and phonopy 4.13 for the interpolation, with our own scripts for the force constants and sums", "known_error": "In our tests of r²SCAN on insulators without moments, the highest optical frequency at Γ, without any longitudinal shift, was typically 1.3% from the measured one (91 crystals) and the entropy at 298 K 1.2% (62), with nine in ten within about 6 and 4%, but one soft polar mode was 30% too low."}, "notes": ["The force constants are from frozen waves at 12 distinct wavevectors, on a superlattice that is at least 14 Å across.", "The LO–TO splitting is from Born charges and ε∞ found by perturbation theory with r²SCAN.", "The optical frequencies at Γ are without the shift of the longitudinal modes.", "The sums over the modes are given whether or not the crystal survives to each temperature, and leave out anharmonicity and thermal expansion.", "An instability between the calculated wavevectors could be missed, as could a weak one to a uniform strain.", "The Debye temperature is that of a Debye spectrum with the same mean frequency, and can lie far from the usual one, which rests on the sound waves.", "The dispersion's lines are in the reciprocal axes of the conventional cell, and run from Γ up to the wave that doubles the primitive cell. A point with * is interpolated, which is least sure for the lowest branches, and can make a real mode imaginary. At ζ = 0 the longitudinal modes have their shift for that direction.", "Wavevectors q are in the reciprocal axes of the conventional cell.", "The remaining notes are on the crystal's structure and ground state.", "The gap in r²SCAN+rVV10 is typically 20 to 30% too narrow, by our tests."], "structure": {"cell": {"a": 4.118, "b": 5.836, "c": 12.373}, "sites": [["Ca", "2a", 0, 0, 0], ["Ca", "4i", 0, 0, 0.3394], ["Se", "4j", 0.5, 0, 0.1677], ["S", "2d", 0.5, 0, 0.5]], "relaxed_in": "r²SCAN+rVV10", "starting_structure": "a calculated one from the Alexandria database"}, "values": {"has_imaginary_modes": false, "highest_frequency_cm-1": 309, "optical_frequencies_at_gamma_cm-1": [115, 118, 142, 142, 151, 166, 173, 190, 204, 211, 215, 217, 217, 219, 235], "highest_longitudinal_frequency_at_gamma_cm-1": 309, "frequencies_at_zone_boundary_cm-1": {"q = (0, 0, 1)": [72, 80, 90, 93, 95, 114, 125, 147, 148, 168, 197, 204, 208, 210, 217, 220, 255, 297], "q = (0, 1/2, 1/2)": [80, 90, 92, 105, 138, 143, 145, 156, 159, 171, 182, 184, 196, 218, 228, 244, 268, 274], "q = (1/2, 0, 1/2)": [90, 94, 96, 120, 124, 125, 144, 161, 175, 179, 201, 202, 210, 211, 220, 221, 225, 256], "q = (1/2, 1/2, 0)": [116, 119, 126, 132, 141, 147, 151, 160, 165, 180, 182, 203, 206, 208, 223, 226, 242, 268]}, "dispersion_cm-1": {"(ζ, 0, 0)": {"ζ = 0": [0, 0, 0, 115, 118, 142, 146, 151, 166, 173, 193, 204, 211, 215, 217, 219, 235, 304], "ζ = 1/4*": [56, 77, 102, 105, 124, 131, 133, 156, 170, 180, 197, 205, 209, 213, 214, 216, 230, 295], "ζ = 1/2": [90, 95, 102, 107, 124, 131, 145, 157, 177, 178, 201, 203, 210, 211, 212, 224, 225, 258], "ζ = 3/4*": [74, 80, 84, 84, 118, 140, 141, 164, 172, 186, 201, 205, 208, 211, 215, 217, 240, 249], "ζ = 1": [72, 80, 90, 93, 95, 114, 125, 147, 148, 168, 197, 204, 208, 210, 217, 220, 255, 297]}, "(0, ζ, 0)": {"ζ = 0": [0, 0, 0, 115, 118, 142, 146, 151, 166, 173, 190, 209, 215, 217, 217, 219, 235, 298], "ζ = 1/4*": [40, 40, 84, 115, 134, 139, 142, 153, 165, 167, 191, 198, 201, 217, 232, 236, 245, 285], "ζ = 1/2": [71, 71, 108, 123, 130, 135, 147, 159, 161, 167, 186, 187, 193, 218, 224, 239, 271, 274], "ζ = 3/4*": [86, 87, 99, 99, 100, 119, 137, 156, 159, 168, 193, 196, 199, 208, 216, 219, 270, 293], "ζ = 1": [72, 80, 90, 93, 95, 114, 125, 147, 148, 168, 197, 204, 208, 210, 217, 220, 255, 297]}, "(0, 0, ζ)": {"ζ = 0": [0, 0, 0, 115, 118, 142, 142, 151, 166, 188, 190, 204, 211, 215, 217, 217, 225, 309], "ζ = 1/4*": [20, 27, 37, 112, 113, 141, 143, 146, 161, 186, 192, 204, 210, 216, 218, 222, 226, 307], "ζ = 1/2": [40, 52, 72, 104, 104, 122, 142, 145, 160, 176, 196, 204, 209, 216, 218, 218, 239, 303], "ζ = 3/4*": [58, 76, 92, 96, 97, 111, 126, 146, 161, 165, 197, 204, 208, 213, 217, 219, 250, 299], "ζ = 1": [72, 80, 90, 93, 95, 114, 125, 147, 148, 168, 197, 204, 208, 210, 217, 220, 255, 297]}}, "density_of_states": {"bin_width_cm-1": 20, "percent_of_modes": [0, 0, 1, 3, 7, 10, 12, 10, 11, 11, 16, 10, 4, 3, 2, 0]}, "mean_frequency_cm-1": 170, "mean_frequency_by_element_cm-1": {"Ca": 182, "Se": 135, "S": 206}, "debye_temperature_of_the_mean_frequency_K": 327, "widest_gap_cm-1": 0, "zero_point_energy_meV_per_atom": 31.7, "vibrational_free_energy_meV_per_atom": {"50 K": 31, "100 K": 28, "200 K": 11, "298 K": -17, "600 K": -147, "1000 K": -378}, "vibrational_entropy_J_per_K_mol_atoms": {"50 K": 2.4, "100 K": 9.8, "200 K": 23.0, "298 K": 32.1, "600 K": 49.0, "1000 K": 61.6}, "isochoric_heat_capacity_J_per_K_mol_atoms": {"50 K": 6.0, "100 K": 15.5, "200 K": 21.8, "298 K": 23.5, "600 K": 24.6, "1000 K": 24.8}, "isochoric_specific_heat_at_298_K_J_per_g_K": 0.454, "mean_on_site_force_constant_N_per_m": {"Ca": 85, "Se": 94, "S": 84}, "rms_displacement_along_one_axis_at_298_K_Å": {"Ca": 0.093, "Se": 0.087, "S": 0.09}, "rms_displacement_along_one_axis_at_0_K_Å": {"Ca": 0.051, "Se": 0.042, "S": 0.053}, "rms_displacement_by_axis_at_298_K_Å": {"Ca": {"a": 0.092, "b": 0.093, "c": 0.092}, "Se": {"a": 0.088, "b": 0.086, "c": 0.087}, "S": {"a": 0.088, "b": 0.093, "c": 0.089}}}, "ground_state": {"method": "r²SCAN+rVV10", "program": "dft", "energy_above_hull_meV_per_atom": 8, "magnetic_order": "none"}, "notes_on_the_results": {"notes": ["The zone's boundary is listed only where a wave doubles the cell. The softest mode there has 70% of its kinetic energy on Se and 30% on Ca, and moves the atoms mostly along b.", "The spectrum has no gap wider than 6 cm⁻¹."]}, "run_times": {"this_property": ["r²SCAN+rVV10 single point, 9 runs (6 atoms, 128 k-points): 12 to 23 s each on 4 vCPUs (AMD EPYC), summing to 2.4 min.", "r²SCAN+rVV10 single point, 55 runs: from 7 s (12 atoms, 64 k-points) to 21 s (24 atoms, 32 k-points) on 16 vCPUs, summing to 13 min.", "r²SCAN DFPT permittivity and Born charges with their ground state (6 atoms, 64 k-points, further k-points of its own for the field's response): 30 s on 4 vCPUs (AMD EPYC).", "phonopy, phonon spectrum and thermal properties from given force constants (6 atoms): 2 s on 4 vCPUs (AMD EPYC).", "phonopy, phonon density of states from given force constants (6 atoms): 2 s on 4 vCPUs (AMD EPYC).", "phonopy, phonon dispersion from given force constants (6 atoms): 1 s on 4 vCPUs (AMD EPYC).", "Together these used 3.6 vCPU-hours."]}}